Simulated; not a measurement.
{"formula": "Cu3PS4", "space_group": "Pmn2_1", "property": "infrared spectrum", "method": {"name": "r²SCAN, from the harmonic vibrations at Γ and the Born charges", "program": "dft", "known_error": "In our tests of r²SCAN on 200 measured infrared and Raman lines of 41 crystals, half of the frequencies were within 1.6% and nine in ten within 7%, soft ones worst, but no intensity was compared with a measurement."}, "notes": ["By symmetry, the optical modes are 10A2, seen in Raman spectra alone; and 13A1 + 9B1 + 13B2, seen in both Raman and infrared spectra.", "The lines are at their harmonic, transverse frequencies. Stability away from Γ wasn't calculated. Only some are described one by one, mostly the strongest. Intensities are areas, averaged over directions and for a mole of the formula as it's written. A relative one has the largest as 100, and is null where symmetry forbids the line. Brackets give the direction of the field that is absorbed. Only the main shares of the kinetic energy are given. A line with no motion named may still stretch bonds.", "The remaining notes are on the crystal's structure and ground state.", "r²SCAN puts Cu's and Ag's filled d levels too high, so such a compound's gap is typically 0.6 to 1.1 eV too narrow, and can close."], "caution": "Some of these results are doubtful; see the notes after them.", "structure": {"cell": {"a": 7.219, "b": 6.291, "c": 6.039}, "sites": [["Cu", "2a", 0, 0.1514, 0], ["Cu", "4b", 0.247, 0.3248, 0.4923], ["P", "2a", 0, 0.8256, 0.5026], ["S", "2a", 0, 0.1355, 0.6231], ["S", "2a", 0, 0.8213, 0.1581], ["S", "4b", 0.2372, 0.668, 0.6182]], "relaxed_in": "r²SCAN", "starting_structure": "a measured one from the Crystallography Open Database"}, "values": {"infrared_active_lines": 35, "strongest_line_cm-1": 452, "its_intensity_km_per_mol": 529, "total_intensity_km_per_mol": 1593, "highest_polar_longitudinal_frequency_cm-1": 505, "lines": [{"frequency_cm-1": 68, "symmetry": "A2", "relative_intensity": null, "raman_active": true, "kinetic_energy": "Cu 79%, S 20%"}, {"frequency_cm-1": 168, "symmetry": "B1 (∥ a)", "relative_intensity": 5, "raman_active": true, "kinetic_energy": "Cu 46%, S 37%, P 16%"}, {"frequency_cm-1": 180, "symmetry": "B2 (∥ b)", "relative_intensity": 5, "raman_active": true, "kinetic_energy": "Cu 42%, S 40%, P 18%"}, {"frequency_cm-1": 291, "symmetry": "B1 (∥ a)", "relative_intensity": 2, "raman_active": true, "kinetic_energy": "S 93%"}, {"frequency_cm-1": 304, "symmetry": "A1 (∥ c)", "relative_intensity": 4, "raman_active": true, "kinetic_energy": "S 86%"}, {"frequency_cm-1": 314, "symmetry": "A1 (∥ c)", "relative_intensity": 6, "raman_active": true, "kinetic_energy": "S 85%"}, {"frequency_cm-1": 452, "symmetry": "B1 (∥ a)", "relative_intensity": 100, "raman_active": true, "kinetic_energy": "P 62%, S 38%", "motion": "stretches P–S"}, {"frequency_cm-1": 468, "symmetry": "A1 (∥ c)", "relative_intensity": 92, "raman_active": true, "kinetic_energy": "P 59%, S 41%", "motion": "stretches P–S"}, {"frequency_cm-1": 481, "symmetry": "B2 (∥ b)", "relative_intensity": 61, "raman_active": true, "kinetic_energy": "P 62%, S 38%", "motion": "stretches P–S"}, {"frequency_cm-1": 497, "symmetry": "B2 (∥ b)", "relative_intensity": 15, "raman_active": true, "kinetic_energy": "P 65%, S 35%", "motion": "stretches P–S"}], "all_absorbing_lines_cm-1": [78, 79, 85, 87, 91, 110, 112, 119, 123, 124, 135, 168, 180, 194, 205, 219, 249, 259, 266, 284, 291, 291, 292, 294, 304, 314, 324, 326, 368, 370, 452, 468, 468, 481, 497], "their_relative_intensities": [0, 0, 0, 0, 0, 0, 0, 0, 0, 0, 0, 5, 5, 1, 2, 0, 0, 0, 0, 2, 2, 1, 2, 0, 4, 6, 1, 0, 0, 0, 100, 92, 0, 61, 15]}, "ground_state": {"method": "r²SCAN", "program": "dft", "energy_above_hull_meV_per_atom": 0, "magnetic_order": "none"}, "notes_on_the_results": {"notes": ["The second strongest line, at 468 cm⁻¹, is 92% as strong as the strongest, so a small error could make them change places.", "The Born charges, as means over directions and each element's atoms, are 0.60 for Cu, 2.95 for P and −1.19 for S."]}, "run_times": {"this_property": ["r²SCAN DFPT Γ-point phonons, permittivity and Born charges with their ground state (16 atoms, 96 k-points, 800-point k-mesh for the field's response in a reduced basis): 28 min on 16 vCPUs (Intel Xeon)."]}}